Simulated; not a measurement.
{"formula": "(C2H6OS)(CHBr3)", "space_group": "Cc", "property": "band gap under pressure", "method": {"name": "r²SCAN+rVV10, from cells of slightly less and more volume with the shape and atoms relaxed, at 0 K", "program": "dft", "known_error": "In our tests of r²SCAN on nine mostly stiff crystals without moments, the gap's dE/d ln V was on average 1.0 eV from the measured one and its dE/dP 7 meV per GPa, though a soft crystal's error per GPa can be many times that."}, "notes": ["Its molecules, chains or layers are only weakly bound to one another, so the modulus, and any slope per GPa, is rough.", "The remaining notes are on the crystal's structure and ground state.", "In a crystal of molecules, the gap in r²SCAN+rVV10 was typically 35 to 45% narrower than by G₀W₀ in our tests."], "caution": "Some of these results are doubtful; see the notes after them.", "values": {"gap_slope_with_pressure_meV_per_GPa": 25.4, "gap_slope_with_log_volume_eV": -0.23, "least_direct_gap_slope_with_log_volume_eV": -0.83, "hydrostatic_bulk_modulus_GPa": 9.2}, "structure": {"cell": {"a": 7.989, "b": 9.495, "c": 11.307, "beta": 94.44}, "sites": [["C", "4a", 0, 0.0252, 0], ["C", "4a", 0.0113, 0.3519, 0.7683], ["C", "4a", 0.374, 0.1077, 0.7364], ["H", "4a", 0.0359, 0.3653, 0.6754], ["H", "4a", 0.1068, 0.2865, 0.8147], ["H", "4a", 0.2499, 0.0609, 0.7411], ["H", "4a", 0.3728, 0.2184, 0.7612], ["H", "4a", 0.3876, 0.1944, 0.2761], ["H", "4a", 0.4127, 0.438, 0.428], ["H", "4a", 0.4174, 0.0956, 0.6479], ["O", "4a", 0.1891, 0.4178, 0.3251], ["S", "4a", 0.018, 0.4804, 0.3416], ["Br", "4a", 0.1085, 0.1423, 0.4436], ["Br", "4a", 0.1588, 0.1751, 0.0423], ["Br", "4a", 0.3676, 0.4819, 0.1321]], "relaxed_in": "r²SCAN+rVV10", "starting_structure": "a measured one from the Crystallography Open Database"}, "ground_state": {"method": "r²SCAN+rVV10", "program": "dft", "energy_above_hull_meV_per_atom": 209, "band_gap_eV": 3.34, "magnetic_order": "none"}, "notes_on_the_results": {"notes": ["With 2% less and more volume (steps of 0.02 in ln V), and the shape and atoms relaxed, the pressure changes by +0.20 and −0.17 GPa, which is a bulk modulus of 9.2 GPa. Each 1% of volume changes a by 0.00%, b by 0.41% and c by 0.60%, and the angles too.", "The r²SCAN+rVV10 gap changes by +4 meV when squeezed and by −5 meV when stretched, so dE/d ln V is −0.23 eV and dE/dP is 25.4 meV per GPa.", "The least direct gap changes by +17 meV when squeezed and by −16 meV when stretched, so its dE/d ln V is −0.83 eV and its dE/dP is 90.0 meV per GPa.", "A slope of under 1 eV in the volume is within the method's error, so even its sign is unsure.", "The remaining notes are on the crystal's structure and ground state.", "Its volume ends 8% smaller and its cell's c ends 6% shorter than in the measured structure from which it began. The calculation leaves out thermal and zero-point expansion."]}, "run_times": {"this_property": ["r²SCAN+rVV10 relaxation in a fixed cell, 9 runs (30 atoms, 96 k-points): from 28 s (1 step) to 85 s (8 steps) on 16 vCPUs (Intel Xeon), summing to 7.8 min.", "r²SCAN+rVV10 single point with band energies, 3 runs (30 atoms, 24 k-points, bands at 32 k-points): 13 to 16 s each on 16 vCPUs (Intel Xeon), summing to 44 s.", "Together these used 2.3 vCPU-hours."]}}